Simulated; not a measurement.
{"formula": "HfNbSb", "space_group": "Pmmn", "property": "electric field gradients and quadrupole couplings", "method": {"name": "r²SCAN", "program": "dft", "known_error": "In our tests on 74 crystals, 83 quadrupole couplings of various elements lay typically 10% from the measured ones, and within 25% four times in five, though small ones can be far off."}, "notes": ["The gradients are for atoms at rest. Vzz is the tensor's principal value of largest size. A coupling is the size of eQVzz/h, for the isotope's tabulated quadrupole moment Q (Stone, IAEA, INDC(NDS)-0833, 2021).", "Spin–orbit coupling is left out, which can move the gradients at and beside Hf and Sb. In our tests it moved some heavy elements' by next to nothing, and Bi's in Bi₂Se₃ by over half."], "caution": "Some of these results are doubtful; see the notes after them.", "structure": {"origin_choice": 2, "cell": {"a": 3.68, "b": 4.412, "c": 7.596}, "sites": [["Hf", "2a", 0.25, 0.25, 0.1507], ["Nb", "2b", 0.25, 0.75, 0.5122], ["Sb", "2a", 0.25, 0.25, 0.7725]], "relaxed_in": "r²SCAN", "starting_structure": "a calculated one from the Alexandria database"}, "values": {"sites": {"Hf": {"Vzz_1e21_V_per_m2": -18.1, "asymmetry": 0.33, "isotope": "177Hf", "quadrupole_coupling_size_MHz": 1475, "highest_NQR_line_MHz": 313}, "Nb": {"Vzz_1e21_V_per_m2": 4.44, "asymmetry": 0.61, "isotope": "93Nb", "quadrupole_coupling_size_MHz": 34.4, "highest_NQR_line_MHz": 5.56}, "Sb": {"Vzz_1e21_V_per_m2": 4.29, "asymmetry": 0.47, "Vzz_axis": "along b", "isotope": "121Sb", "quadrupole_coupling_size_MHz": 56.3, "highest_NQR_line_MHz": 16.2}}}, "ground_state": {"method": "r²SCAN", "program": "dft", "energy_above_hull_meV_per_atom": 20, "magnetic_order": "none"}, "notes_on_the_results": {"notes": ["By Löwdin's projections, Sb's p orbital along the axis of Vzz holds 1.20 electrons, and the two across it 1.21 each on average. These counts move charge from anions to cations, so they compare only between sites with like neighbours, and to about 0.03 electron. In our tests an imbalance of under 0.2 electron followed the gradient poorly.", "At Hf and Nb, a coarser mesh of k-points may change the gradient by up to a quarter, or by 0.04 × 10²¹ V/m² where it is small.", "The remaining notes are on the crystal's structure and ground state.", "The crystal lies 20 meV per atom above another structure of this formula, one built by analogy with a form of HfNbP, in space group Pnma."]}, "run_times": {"this_property": ["r²SCAN single point with electric field gradients (6 atoms, 3,080 k-points): 12 s on 16 vCPUs (AMD EPYC).", "r²SCAN single point with electric field gradients (6 atoms, 1,440 k-points): 71 s on 4 vCPUs (Intel Xeon).", "r²SCAN single point (6 atoms, 700 k-points): 62 s on 4 vCPUs (Intel Xeon).", "Together these used 12 vCPU-minutes."]}}